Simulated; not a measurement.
{"formula": "AsOF", "space_group": "P2_1/c", "property": "electric field gradients and quadrupole couplings", "method": {"name": "r²SCAN+rVV10", "program": "dft", "known_error": "In our tests on 74 crystals, 83 quadrupole couplings of various elements lay typically 10% from the measured ones, and within 25% four times in five, though small ones can be far off."}, "notes": ["The gradients are for atoms at rest. Vzz is the tensor's principal value of largest size. A coupling is the size of eQVzz/h, for the isotope's tabulated quadrupole moment Q (Stone, IAEA, INDC(NDS)-0833, 2021).", "The remaining notes are on the crystal's structure and ground state.", "The gap in r²SCAN+rVV10 is typically 20 to 30% too narrow, by our tests."], "caution": "The crystal's structure or ground state is in some doubt; see the notes after the results.", "structure": {"cell": {"a": 4.921, "b": 4.515, "c": 9.194, "beta": 111.96}, "sites": [["As", "4e", 0.2406, 0.2188, 0.3123], ["O", "4e", 0.1313, 0.6572, 0.7767], ["F", "4e", 0.246, 0.2273, 0.5069]], "relaxed_in": "r²SCAN+rVV10", "starting_structure": "a calculated one, made by putting other elements into a structure from the Materials Project or the Crystallography Open Database and relaxing it with the learned potential PET-OMat"}, "values": {"sites": {"As": {"Vzz_1e21_V_per_m2": -29.4, "asymmetry": 0.24, "Vzz_axis": "at 54° to its shortest bond (to O)", "isotope": "75As", "quadrupole_coupling_size_MHz": 221, "highest_NQR_line_MHz": 112}, "O": {"Vzz_1e21_V_per_m2": 11.8, "asymmetry": 0.55, "isotope": "17O", "quadrupole_coupling_size_MHz": 7.33, "highest_NQR_line_MHz": 2.09}, "F": {"Vzz_1e21_V_per_m2": 15.6, "asymmetry": 0.14}}}, "ground_state": {"method": "r²SCAN+rVV10", "program": "dft", "energy_above_hull_meV_per_atom": 0, "magnetic_order": "none"}, "notes_on_the_results": {"notes": ["By Löwdin's projections, As's p orbital along the axis of Vzz holds 0.91 electrons, and the two across it 0.52 each on average. These counts move charge from anions to cations, so they compare only between sites with like neighbours, and to about 0.03 electron. In our tests such counts followed large changes of a gradient, but not always those of about 10%.", "The remaining notes are on the crystal's structure and ground state.", "The crystal's relaxation moved far from the starting structure."]}, "run_times": {"this_property": ["r²SCAN+rVV10 single point with electric field gradients (12 atoms, 192 k-points): 10 s on 16 vCPUs (Intel Xeon).", "r²SCAN+rVV10 single point (12 atoms, 192 k-points): 11 s on 16 vCPUs (Intel Xeon).", "Together these used 5.6 vCPU-minutes."]}}